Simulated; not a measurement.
{"formula": "K3V(O2)4", "space_group": "I-42m", "property": "band gap under pressure", "method": {"name": "r²SCAN, from cells of slightly less and more volume with the shape and atoms relaxed, at 0 K", "program": "dft", "known_error": "In our tests of r²SCAN on nine mostly stiff crystals without moments, the gap's dE/d ln V was on average 1.0 eV from the measured one and its dE/dP 7 meV per GPa, though a soft crystal's error per GPa can be many times that."}, "notes": ["The remaining notes are on the crystal's structure and ground state.", "The gap in r²SCAN is typically 20 to 30% too narrow, by our tests."], "caution": "Some of these results are doubtful; see the notes after them.", "values": {"gap_slope_with_pressure_meV_per_GPa": 3.1, "gap_slope_with_log_volume_eV": -0.12, "least_direct_gap_slope_with_log_volume_eV": -0.44, "hydrostatic_bulk_modulus_GPa": 39.1}, "structure": {"cell": {"a": 6.703, "c": 7.592}, "sites": [["K", "2a", 0, 0, 0], ["K", "4d", 0, 0.5, 0.25], ["V", "2b", 0, 0, 0.5], ["O", "8i", 0.135, 0.135, 0.3162], ["O", "8i", 0.2043, 0.2043, 0.4866]], "relaxed_in": "r²SCAN", "starting_structure": "a calculated one from the Materials Cloud three-dimensional crystals database, as copied in the data set Massive Atomic Diversity"}, "ground_state": {"method": "r²SCAN", "program": "dft", "energy_above_hull_meV_per_atom": 159, "band_gap_eV": 1.46, "magnetic_order": "none"}, "notes_on_the_results": {"notes": ["With 2% less and more volume (steps of 0.02 in ln V), and the shape and atoms relaxed, the pressure changes by +0.83 and −0.74 GPa, which is a bulk modulus of 39.1 GPa. Each 1% of volume changes a by 0.25% and c by 0.50%.", "The r²SCAN gap changes by +2 meV when squeezed and by −3 meV when stretched, so dE/d ln V is −0.12 eV and dE/dP is 3.1 meV per GPa.", "The least direct gap changes by +9 meV when squeezed and by −9 meV when stretched, so its dE/d ln V is −0.44 eV and its dE/dP is 11.2 meV per GPa.", "A slope of under 1 eV in the volume is within the method's error, so even its sign is unsure."]}, "run_times": {"this_property": ["r²SCAN relaxation in a fixed cell, 5 runs (12 atoms, 6×6×6 k-mesh): from 7 s (1 step) to 16 s (5 steps) on 16 vCPUs (AMD EPYC), summing to 55 s.", "r²SCAN single point with band energies, 3 runs (12 atoms, 75 k-points, bands at 37 k-points): 12 to 13 s each on 4 vCPUs (AMD EPYC), summing to 38 s.", "Together these used 17 vCPU-minutes."]}}